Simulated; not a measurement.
{"formula": "LiPbMgCl5", "space_group": "C2/c", "property": "relaxed structure and formation energy", "method": {"name": "r²SCAN+rVV10", "program": "dft"}, "notes": ["A learned potential took the relaxation's first steps, and DFT finished it. No distortion of lower symmetry was looked for, except any that an order of spins or orbitals brings, so the crystal may be unstable against one.", "The values with spin–orbit coupling rest on a further run, with no atom moved. All the others leave it out. In our tests on four compounds of Pb, formation energies lay 0.12 eV per atom below measured enthalpies on average without the coupling, and 0.03 below with it.", "The hull is built from a list of measured and predicted phases of these elements, in the same method. Most of those were relaxed by a learned potential and then loosely by DFT, which in a few left the potential's cell as it was.", "Without spin–orbit coupling, which lowers free atoms of Tl, Pb, Bi and Po, the cohesive energy is too high.", "A label such as Cl1 counts that element's sites, in the structure's order.", "The formation energy is relative to bcc Li, fcc Pb, hcp Mg and Cl₂ molecules.", "Our list of phases has no other structure of this formula, so none was compared.", "Without spin–orbit coupling, the gap in r²SCAN+rVV10 of a halide of Tl or Pb is typically about 10% too narrow.", "With spin–orbit coupling a gap in r²SCAN+rVV10 is usually too narrow, so it needn't be nearer the real one than the gap without."], "structure": {"cell": {"a": 8.046, "b": 11.19, "c": 8.887, "beta": 110.38}, "sites": [["Li", "4e", 0, 0.3195, 0.25], ["Pb", "4e", 0, 0.6454, 0.25], ["Mg", "4a", 0, 0, 0], ["Cl", "4e", 0, 0.9098, 0.25], ["Cl", "8f", 0.1239, 0.1973, 0.1153], ["Cl", "8f", 0.1807, 0.4395, 0.4548]], "relaxed_in": "r²SCAN+rVV10", "before_relaxation": {"source": "a calculated one from the Alexandria database", "space_group": "C2/c", "cell": {"a": 8.308, "b": 11.386, "c": 9.384, "beta": 113.94}, "sites": [["Li", "4e", 0, 0.3189, 0.25], ["Pb", "4e", 0, 0.6619, 0.25], ["Mg", "4a", 0, 0, 0], ["Cl", "4e", 0, 0.9225, 0.25], ["Cl", "8f", 0.1091, 0.2058, 0.1015], ["Cl", "8f", 0.1826, 0.4532, 0.4333]]}}, "values": {"formation_energy_eV_per_atom": -1.856, "energy_above_hull_meV_per_atom": 60, "cohesive_energy_eV_per_atom": 3.49, "band_gap_eV": 3.69, "gap_is_direct": true, "least_direct_gap_eV": 3.69, "density_g_per_cm3": 3.68, "volume_Å3_per_atom": 23.44, "magnetic_order": "none", "formation_energy_with_spin_orbit_eV_per_atom": -1.815, "band_gap_with_spin_orbit_eV": 3.24, "least_direct_gap_with_spin_orbit_eV": 3.24, "dimensions_of_bonding": 3, "is_polar": false, "nearest_neighbours_Å": {"Li–Cl": 2.27, "Mg–Cl": 2.44, "Pb–Cl": 2.9}, "neighbours": {"Li": "4 Cl (2 at 2.27 and 2 at 2.32 Å) [LiCl₄ tetrahedron, angles 102 to 120°]", "Pb": "5 Cl (2 at 2.90, 1 at 2.96 and 2 at 2.98 Å) [4 more Cl at 3.52 to 3.54 Å]", "Mg": "6 Cl (2 at 2.44, 2 at 2.49 and 2 at 2.55 Å) [MgCl₆ octahedron, angles 83 to 97°]", "Cl1": "2 Mg at 2.44 Å (131° apart) and 1 Pb at 2.96 Å", "Cl2": "1 Li at 2.27 Å, 1 Mg at 2.49 Å and 1 Pb at 2.90 Å", "Cl3": "1 Li at 2.32 Å, 1 Mg at 2.55 Å and 1 Pb at 2.98 Å"}, "shortest_distances_of_other_pairs_Å": {"Li–Pb": 3.65}, "lowest_mixture_of_other_formulas": [{"formula": "Li2MgCl4", "space_group": "Imma", "share_of_atoms": 0.438, "formation_energy_eV_per_atom": -2.171, "structure_is_from": "the Materials Project"}, {"formula": "PbCl2", "space_group": "Pnma", "share_of_atoms": 0.375, "formation_energy_eV_per_atom": -1.464, "structure_is_from": "the Materials Project"}, {"formula": "MgCl2", "space_group": "R-3m", "share_of_atoms": 0.188, "formation_energy_eV_per_atom": -2.229, "structure_is_from": "the Materials Project"}], "energy_above_that_mixture_meV_per_atom": 60}, "notes_on_the_results": {"notes": ["Through its 4 Cl, Li shares an edge with 1 Pb, and corners with 2 Pb and 4 Mg. Through its 5 Cl, Pb shares edges with 1 Li and 2 Mg, and corners with 2 Li and 2 Mg. Through its 6 Cl, Mg shares edges with 2 Pb, and corners with 4 Li, 2 Pb and 2 Mg (Mg–Cl–Mg 131°).", "No moments survive from a start with parallel spins.", "The band gap is direct, at Γ."], "on_the_method": {"known_error": "On compounds with a large volume per atom in our tests, it missed measured formation enthalpies by 0.06 eV per atom and volumes by 1.7% on average. Its competing phases and elements may have used any of our builds. Put on one zero, their energies agreed within 0.13 meV per atom in nine of ten, but about one magnetic run in fifty ended in another state."}}, "run_times": {"relaxation_and_ground_state": ["The learned potential PET-MAD, first guess at the structure, which DFT may not use (16 atoms): 12 s on 4 vCPUs (AMD EPYC).", "r²SCAN+rVV10 single point, 2 runs (16 atoms): 15 s (18 k-points) and 28 s (24 k-points, spin-polarised) on 4 vCPUs (Intel Xeon).", "r²SCAN+rVV10 single point (16 atoms, 120 k-points): 5 s on 16 vCPUs (AMD EPYC).", "r²SCAN+rVV10 relaxation (16 atoms, 24 k-points, 7 steps): 11 s on 16 vCPUs (Intel Xeon).", "r²SCAN+rVV10 single point with band energies (16 atoms, 24 k-points, bands at 76 k-points): 12 s on 16 vCPUs (Intel Xeon).", "r²SCAN+rVV10 single point with band energies (16 atoms, 24 k-points, bands at 5 k-points): 18 s on 4 vCPUs (Intel Xeon).", "r²SCAN+rVV10+SOC single point with band energies, 2 runs (16 atoms, 18 k-points): 13 s (with a search for the band edges over many further k-points) and 17 s (bands at 12 k-points) on 16 vCPUs (Intel Xeon).", "Together these used 20 vCPU-minutes."]}}